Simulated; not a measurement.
{"formula": "CuAlO2", "space_group": "R-3m", "property": "band gap under pressure", "method": {"name": "r²SCAN, from cells of slightly less and more volume with the shape and atoms relaxed, at 0 K", "program": "dft", "known_error": "In our tests of r²SCAN on nine mostly stiff crystals without moments, the gap's dE/d ln V was on average 1.0 eV from the measured one and its dE/dP 7 meV per GPa, though a soft crystal's error per GPa can be many times that."}, "notes": ["The remaining notes are on the crystal's structure and ground state.", "r²SCAN puts Cu's and Ag's filled d levels too high, so such a compound's gap is typically 0.8 to 1.5 eV too narrow, and can close."], "structure": {"cell": {"a": 2.845, "c": 16.943}, "sites": [["Cu", "3a", 0, 0, 0], ["Al", "3b", 0, 0, 0.5], ["O", "6c", 0, 0, 0.1098]], "relaxed_in": "r²SCAN", "starting_structure": "a calculated one from the Materials Project"}, "values": {"gap_slope_with_pressure_meV_per_GPa": 18.8, "gap_slope_with_log_volume_eV": -3.4, "least_direct_gap_slope_with_log_volume_eV": 1.28, "hydrostatic_bulk_modulus_GPa": 181}, "measured": ["The measured bulk modulus is 200 ± 10 GPa, by x-ray diffraction under pressure, on a single crystal (quoted by Garg et al., arXiv:1409.3333, 2014).", "Crystals usually soften as they warm, so a modulus that is measured at room temperature tends to lie below the true one at 0 K.", "Measured: bulk modulus 200 GPa (high-pressure X-ray diffraction)."], "ground_state": {"method": "r²SCAN", "program": "dft", "energy_above_hull_meV_per_atom": 0, "band_gap_eV": 2.24, "magnetic_order": "none"}, "notes_on_the_results": {"notes": ["With 2% less and more volume (steps of 0.02 in ln V), and the shape and atoms relaxed, the pressure changes by +3.76 and −3.47 GPa, which is a bulk modulus of 181 GPa. Each 1% of volume changes a by 0.41% and c by 0.18%.", "The r²SCAN gap changes by +68 meV when squeezed and by −68 meV when stretched, so dE/d ln V is −3.40 eV and dE/dP is 18.8 meV per GPa.", "The least direct gap changes by −26 meV when squeezed and by +25 meV when stretched, so its dE/d ln V is 1.28 eV and its dE/dP is −7.1 meV per GPa."]}, "run_times": {"this_property": ["r²SCAN relaxation in a fixed cell, 5 runs (4 atoms, 1,323 k-points): from 3 s (1 step) to 8 s (3 steps) on 4 vCPUs (AMD EPYC), summing to 26 s.", "r²SCAN single point with band energies, 3 runs (4 atoms, 256 k-points): from 2 s (bands at 70 k-points) to 2 s (bands at 52 k-points) on 4 vCPUs (AMD EPYC), summing to 6 s.", "Together these used 2.1 vCPU-minutes."]}}